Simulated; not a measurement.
{"formula": "Y5MgPd6", "space_group": "Immm", "property": "electric field gradients and quadrupole couplings", "method": {"name": "r²SCAN", "program": "our DFT code", "known_error": "In our tests on 74 crystals, 83 quadrupole couplings of various elements lay typically 10% from the measured ones, and within 25% four times in five, though small ones can be far off."}, "notes": ["The gradients are for atoms at rest. Vzz is the tensor's principal value of largest size. A coupling is the size of eQVzz/h, for the isotope's tabulated quadrupole moment Q (Stone, IAEA, INDC(NDS)-0833, 2021). A site's number counts its element's sites in the structure's order."], "caution": "Some of these results are doubtful; see the notes after them.", "values": {"sites": {"Y1": {"Vzz_1e21_V_per_m2": 2.83, "asymmetry": 0.65}, "Y2": {"Vzz_1e21_V_per_m2": 1.06, "asymmetry": 0.64}, "Y3": {"Vzz_1e21_V_per_m2": null}, "Mg": {"Vzz_1e21_V_per_m2": -0.17, "asymmetry": 0.67, "Vzz_axis": "along c", "isotope": "25Mg", "quadrupole_coupling_size_MHz": 0.81, "highest_NQR_line_MHz": 0.226}, "Pd1": {"Vzz_1e21_V_per_m2": 4.78, "asymmetry": 0.66, "isotope": "105Pd", "quadrupole_coupling_size_MHz": 76.2, "highest_NQR_line_MHz": 21.3}, "Pd2": {"Vzz_1e21_V_per_m2": -3.68, "asymmetry": 0.32, "isotope": "105Pd", "quadrupole_coupling_size_MHz": 58.7, "highest_NQR_line_MHz": 17.3}}}, "structure": {"cell": {"a": 4.906, "b": 6.904, "c": 14.635}, "sites": [["Y", "2a", 0, 0, 0], ["Y", "4i", 0, 0, 0.3431], ["Y", "4j", 0.5, 0, 0.1702], ["Mg", "2d", 0.5, 0, 0.5], ["Pd", "4h", 0, 0.2629, 0.5], ["Pd", "8l", 0, 0.2486, 0.1667]], "relaxed_in": "r²SCAN", "starting_structure": "a calculated one from the Alexandria database"}, "ground_state": {"method": "r²SCAN", "program": "our DFT code", "energy_above_hull_meV_per_atom": 39, "magnetic_order": "none"}, "notes_on_the_results": {"notes": ["In 10²¹ V/m², Vzz comes out as +0.48 (asymmetry 0.83) at Y3. That isn't given as a value, since it changes much with the k-points.", "At Mg, a coarser mesh of k-points changes the gradient by 23%.", "The gradient at Pd1 and Pd2 is what is left of large parts that cancel. In our repeats of gradients over 0.3 × 10²¹ V/m² that passed our other checks, our DFT code's and VASP's sizes differed by over a quarter at 3 of 36 sites of Pd and 12 of 55 of Pt.", "At Y1, Y2, Pd1 and Pd2, a coarser mesh of k-points may change the gradient by up to a quarter, or by 0.04 × 10²¹ V/m² where it is small.", "Where the asymmetry is near 1, Vzz's sign and axis say little."]}, "run_times": {"this_property": ["Our DFT code, r²SCAN single point with electric field gradients, 2 runs (12 atoms): 7 s (360 k-points) and 17 s (960 k-points) on 16 vCPUs (AMD EPYC)."]}}